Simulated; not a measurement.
{"material": "amorphous Si₀.₇Sc₀.₃O₁.₈₅ on 4H-SiC", "family": "amorphous insulators on GaN and silicon carbide", "design": {"channel": "4H-SiC", "host": "Si", "guest": "Sc", "share": 0.3, "nitrogen": 0}, "what": "one cell of amorphous Si₀.₇Sc₀.₃O₁.₈₅", "formula": "Sc12O74Si28", "method": "Quenched from the melt with the learned potential PET-MAD, which also gave the vibrations, and relaxed with its cell in r²SCAN (our DFT code). The gap with vibrations is from one snapshot, so its difference from the gap at rest is noisy. A gap is at Γ. It passes over one filled level for every 20 anions, and up to as many empty ones that are spread over fewer than ten atoms. The optical permittivity is from r²SCAN in VASP.", "check_against_measurements": {"summary": "Barriers for holes were compared with 18 photoemission values from three groups, mostly of simple oxides on GaN. A change of insulator within one group's values was 0.63 eV off, against 1.03 eV for predicting no change, but among the metal oxides alone it was hardly better than predicting no change. Barriers for electrons failed the same check (1.6 eV off, no better than no change), and oxynitrides, the interface's own dipole and the other properties are unchecked.", "properties": {"barrier for holes": {"bar": "missed, with an error in a change of 0.63 eV, where 0.5 was allowed and predicting no change gives 1.03", "least_change_taken_as_resolved": "0.65 eV"}}, "failed": {"barrier for electrons": "an error in a change of 1.63 eV, against a bar of 0.50 and 1.60 for predicting no change"}}, "known_limit": "Against 12 measured cases on GaN and SiC, ten of this method's conduction edges were within about 0.8 eV, as often high as low. MgO's was about 3 eV too low, and that of an oxide of Al and Ti 1.5 eV too high. So a change in the barrier for electrons between insulators was no better than predicting none.", "caveats": ["By our own rule, a cell is partly crystallised if its cations' strongest Bragg peak is over half a perfect crystal's. Glassy ones have 0.15 to 0.4 of it, and some lie between.", "The hybrid's gaps of these glasses can miss those of real films by about 2 eV either way. Silica's is 9.9 eV against a measured 8.9 (Afanas'ev and Stesmans, 2000), and MgO's barriers on GaN are 2.3 eV for holes and 0.1 for electrons, against a measured 1.2 and 2.8 (Supardan and colleagues, 2019)."], "quench_ps": 14.1, "partly_crystallised": false, "density_g_cm3": 2.515, "optical_permittivity_zz": 2.479, "gap_ev": {"r2scan": 4.829, "hse06": 6.073, "dielectric_dependent_pbe0": 8.363, "dielectric_dependent_pbe0_with_vibrations": 8.234}, "cations": {"Sc": {"anions_around": 5.5, "median_bond_angstrom": 2.104}, "Si": {"anions_around": 4.0, "median_bond_angstrom": 1.617}}, "largest_force_left_ev_angstrom": 0.026, "structure_from_learned_potential": {"lattice_angstrom": [[11.708, 0.0, 0.0], [0.0, 11.708, 0.0], [0.0, 0.0, 11.708]], "sites_fractional": [["Si", 0.8512, 0.4213, 0.5284], ["Sc", 0.6428, 0.81, 0.2079], ["Sc", 0.4158, 0.1947, 0.3824], ["Sc", 0.3951, 0.916, 0.375], ["Si", 0.9283, 0.8843, 0.1325], ["O", 0.1847, 0.4132, 0.1145], ["O", 0.7061, 0.119, 0.5762], ["O", 0.4438, 0.9436, 0.908], ["Si", 0.8987, 0.6793, 0.9814], ["O", 0.2432, 0.9303, 0.8003], ["O", 0.7903, 0.5458, 0.5267], ["O", 0.1599, 0.4673, 0.4821], ["Si", 0.4782, 0.4224, 0.239], ["O", 0.8943, 0.9975, 0.5668], ["O", 0.4608, 0.0494, 0.2876], ["O", 0.0248, 0.2417, 0.3143], ["O", 0.3392, 0.6146, 0.4525], ["O", 0.5569, 0.8872, 0.5909], ["O", 0.2552, 0.8562, 0.3077], ["Sc", 0.5214, 0.6668, 0.8194], ["O", 0.0253, 0.9416, 0.7324], ["Si", 0.7452, 0.7565, 0.7799], ["Sc", 0.1447, 0.7621, 0.0071], ["Si", 0.407, 0.2843, 0.8923], ["O", 0.6053, 0.6674, 0.1566], ["O", 0.12, 0.6786, 0.4597], ["Si", 0.106, 0.4577, 0.6102], ["O", 0.0219, 0.6161, 0.9904], ["O", 0.1025, 0.0413, 0.9543], ["Sc", 0.0798, 0.459, 0.9745], ["O", 0.4398, 0.7225, 0.9699], ["Si", 0.9214, 0.8967, 0.6542], ["Si", 0.3266, 0.0955, 0.6039], ["O", 0.839, 0.6911, 0.856], ["O", 0.5388, 0.2418, 0.9019], ["O", 0.1922, 0.5642, 0.2871], ["O", 0.6009, 0.1118, 0.1219], ["Si", 0.6864, 0.628, 0.5593], ["O", 0.3858, 0.4442, 0.5805], ["Si", 0.6303, 0.8601, 0.479], ["O", 0.5567, 0.5821, 0.5361], ["Si", 0.8478, 0.3044, 0.9357], ["O", 0.9427, 0.0202, 0.1133], ["Si", 0.2206, 0.6074, 0.7909], ["Si", 0.2063, 0.5821, 0.4218], ["O", 0.36, 0.0449, 0.4782], ["O", 0.6851, 0.655, 0.6981], ["O", 0.4965, 0.902, 0.1205], ["O", 0.7641, 0.2599, 0.8338], ["Si", 0.1262, 0.1717, 0.2577], ["Si", 0.4161, 0.8522, 0.0071], ["O", 0.0556, 0.8435, 0.188], ["O", 0.1798, 0.8483, 0.596], ["O", 0.4446, 0.2885, 0.2261], ["O", 0.3839, 0.5057, 0.1752], ["O", 0.9649, 0.7823, 0.588], ["Si", 0.7939, 0.0544, 0.4938], ["O", 0.1837, 0.3578, 0.6673], ["O", 0.3006, 0.2014, 0.9239], ["O", 0.2807, 0.8708, 0.0364], ["O", 0.9459, 0.8109, 0.0119], ["O", 0.0516, 0.8789, 0.4089], ["O", 0.6028, 0.4282, 0.1827], ["O", 0.9696, 0.4325, 0.6045], ["O", 0.3937, 0.3743, 0.9985], ["O", 0.2515, 0.2218, 0.2833], ["O", 0.7076, 0.7446, 0.4915], ["O", 0.3612, 0.615, 0.7813], ["Si", 0.6472, 0.2438, 0.5671], ["Si", 0.1602, 0.9458, 0.6967], ["Si", 0.3209, 0.344, 0.6482], ["O", 0.1423, 0.5734, 0.6801], ["O", 0.9206, 0.1948, 0.9863], ["O", 0.8094, 0.8523, 0.1892], ["O", 0.1712, 0.7195, 0.8508], ["O", 0.8065, 0.256, 0.2306], ["O", 0.4152, 0.0675, 0.7016], ["Sc", 0.6715, 0.2664, 0.141], ["Si", 0.4853, 0.0465, 0.1488], ["Si", 0.0808, 0.796, 0.5144], ["Si", 0.2441, 0.5267, 0.1683], ["O", 0.5586, 0.2441, 0.4614], ["O", 0.3826, 0.3395, 0.7693], ["O", 0.8044, 0.8619, 0.7167], ["O", 0.3681, 0.092, 0.0925], ["O", 0.1106, 0.1853, 0.117], ["O", 0.7552, 0.3608, 0.0248], ["O", 0.7518, 0.3364, 0.5696], ["O", 0.2162, 0.4989, 0.8811], ["O", 0.5526, 0.5442, 0.9251], ["O", 0.1945, 0.0669, 0.6336], ["Si", 0.1265, 0.9022, 0.2957], ["Sc", 0.2728, 0.0271, 0.9318], ["Sc", 0.6651, 0.5405, 0.0616], ["Si", 0.8894, 0.2553, 0.3373], ["O", 0.8116, 0.6187, 0.0635], ["O", 0.124, 0.0382, 0.2835], ["O", 0.8538, 0.1457, 0.4128], ["O", 0.5493, 0.8341, 0.3654], ["O", 0.6476, 0.0701, 0.8062], ["O", 0.8855, 0.3783, 0.4028], ["O", 0.2412, 0.6269, 0.0736], ["Sc", 0.5373, 0.9621, 0.7569], ["Sc", 0.3004, 0.2541, 0.1074], ["O", 0.3353, 0.2323, 0.5656], ["O", 0.7191, 0.9562, 0.4306], ["Sc", 0.3769, 0.5462, 0.97], ["Si", 0.0174, 0.1089, 0.035], ["Si", 0.4414, 0.5256, 0.4861], ["Si", 0.6384, 0.2058, 0.8087], ["O", 0.4726, 0.4546, 0.3727], ["O", 0.6284, 0.8042, 0.8362], ["O", 0.5886, 0.2613, 0.6906], ["O", 0.9467, 0.3942, 0.9024]]}, "structure_after_r2scan": {"lattice_angstrom": [[10.953, -0.083, -0.431], [-0.083, 12.224, -0.329], [-0.431, -0.329, 12.405]], "sites_fractional": [["Si", 0.8471, 0.4206, 0.5435], ["Sc", 0.637, 0.7973, 0.174], ["Sc", 0.4157, 0.2036, 0.38], ["Sc", 0.4238, 0.9363, 0.3742], ["Si", 0.925, 0.8925, 0.1225], ["O", 0.1709, 0.4132, 0.1111], ["O", 0.7252, 0.1366, 0.5637], ["O", 0.4526, 0.9487, 0.9263], ["Si", 0.8707, 0.7001, 0.957], ["O", 0.289, 0.9233, 0.7762], ["O", 0.79, 0.5303, 0.4916], ["O", 0.1263, 0.4943, 0.4929], ["Si", 0.481, 0.4208, 0.2502], ["O", 0.9155, 0.0155, 0.5888], ["O", 0.4674, 0.075, 0.2857], ["O", 0.0146, 0.2394, 0.3063], ["O", 0.3311, 0.5979, 0.4632], ["O", 0.5221, 0.8793, 0.5052], ["O", 0.2711, 0.871, 0.3033], ["Sc", 0.5522, 0.6693, 0.8997], ["O", 0.054, 0.9184, 0.7244], ["Si", 0.7512, 0.7588, 0.7452], ["Sc", 0.1377, 0.7545, 0.0275], ["Si", 0.3916, 0.2641, 0.8769], ["O", 0.6628, 0.6477, 0.1912], ["O", 0.1115, 0.6909, 0.4284], ["Si", 0.1053, 0.4803, 0.6199], ["O", 0.9766, 0.6207, 0.0045], ["O", 0.0956, 0.0476, 0.9526], ["Sc", 0.0641, 0.4797, 0.9842], ["O", 0.503, 0.7599, 0.025], ["Si", 0.9313, 0.9005, 0.644], ["Si", 0.3339, 0.0944, 0.5872], ["O", 0.8581, 0.7151, 0.829], ["O", 0.5336, 0.2333, 0.894], ["O", 0.1833, 0.5409, 0.294], ["O", 0.6009, 0.1263, 0.1201], ["Si", 0.6973, 0.6231, 0.5313], ["O", 0.3939, 0.4327, 0.5835], ["Si", 0.6394, 0.8474, 0.4406], ["O", 0.5604, 0.5718, 0.5261], ["Si", 0.8399, 0.2989, 0.9543], ["O", 0.9387, 0.0207, 0.1034], ["Si", 0.2214, 0.6111, 0.8192], ["Si", 0.1885, 0.5819, 0.4213], ["O", 0.3544, 0.0694, 0.4586], ["O", 0.73, 0.6578, 0.6572], ["O", 0.4905, 0.9322, 0.134], ["O", 0.7592, 0.2501, 0.8494], ["Si", 0.1223, 0.1718, 0.2593], ["Si", 0.4258, 0.8719, 0.0227], ["O", 0.0591, 0.8559, 0.1832], ["O", 0.1968, 0.8385, 0.578], ["O", 0.4545, 0.2908, 0.2191], ["O", 0.3817, 0.4947, 0.1786], ["O", 0.9603, 0.8013, 0.5558], ["Si", 0.8116, 0.0545, 0.5013], ["O", 0.18, 0.3738, 0.6547], ["O", 0.3012, 0.1613, 0.8611], ["O", 0.2785, 0.8644, 0.0257], ["O", 0.9366, 0.8179, 0.0081], ["O", 0.0602, 0.8905, 0.3973], ["O", 0.6122, 0.4355, 0.2051], ["O", 0.9606, 0.4617, 0.6301], ["O", 0.3614, 0.3368, 0.9884], ["O", 0.2519, 0.2351, 0.2858], ["O", 0.7018, 0.7303, 0.4622], ["O", 0.3711, 0.6206, 0.8483], ["Si", 0.6495, 0.248, 0.5801], ["Si", 0.1885, 0.9322, 0.6771], ["Si", 0.3233, 0.345, 0.653], ["O", 0.1659, 0.5853, 0.6945], ["O", 0.9131, 0.1955, 0.0026], ["O", 0.8034, 0.861, 0.1733], ["O", 0.1544, 0.7107, 0.878], ["O", 0.7751, 0.2598, 0.2771], ["O", 0.4404, 0.0456, 0.6619], ["Sc", 0.6633, 0.2741, 0.1558], ["Si", 0.4822, 0.0669, 0.155], ["Si", 0.0829, 0.8047, 0.4906], ["Si", 0.2333, 0.5206, 0.1779], ["O", 0.5528, 0.2564, 0.4776], ["O", 0.3771, 0.3487, 0.7784], ["O", 0.8063, 0.8675, 0.6969], ["O", 0.3562, 0.1057, 0.087], ["O", 0.1118, 0.1777, 0.1254], ["O", 0.7568, 0.3575, 0.0459], ["O", 0.7408, 0.3558, 0.5979], ["O", 0.1973, 0.4995, 0.8858], ["O", 0.5394, 0.5309, 0.9811], ["O", 0.2022, 0.0482, 0.6191], ["Si", 0.1351, 0.915, 0.2938], ["Sc", 0.2664, 0.0186, 0.9173], ["Sc", 0.6853, 0.5323, 0.0901], ["Si", 0.886, 0.2394, 0.3623], ["O", 0.7359, 0.6617, 0.9857], ["O", 0.1274, 0.0458, 0.2851], ["O", 0.8748, 0.1198, 0.4106], ["O", 0.5766, 0.8465, 0.3167], ["O", 0.6368, 0.0581, 0.8074], ["O", 0.901, 0.3389, 0.4538], ["O", 0.2212, 0.6159, 0.0911], ["Sc", 0.5079, 0.9507, 0.7704], ["Sc", 0.292, 0.2555, 0.1196], ["O", 0.3305, 0.2284, 0.5881], ["O", 0.7429, 0.9442, 0.4506], ["Sc", 0.3646, 0.5028, 0.9814], ["Si", 0.0129, 0.107, 0.0363], ["Si", 0.4358, 0.5088, 0.4899], ["Si", 0.6313, 0.1889, 0.8087], ["O", 0.4514, 0.4377, 0.3756], ["O", 0.6207, 0.7851, 0.7971], ["O", 0.5877, 0.2397, 0.6936], ["O", 0.9381, 0.387, 0.9215]]}, "run_times": ["r²SCAN and HSE06 on the channel's crystal in our DFT code (8 atoms): 8 s on 16 vCPUs (Intel Xeon).", "melt, quench and vibrations of the glass with PET-MAD, 6 runs (114 atoms): 978 to 2,525 s each on 4 vCPUs (AMD EPYC, Intel Xeon).", "r²SCAN relaxation of the glass in our DFT code, 6 runs (114 atoms): 125 to 663 s each on 16 vCPUs (AMD EPYC, Intel Xeon).", "levels of the glass in our DFT code, once with HSE06 and twice with dielectric-dependent PBE0, 6 runs (114 atoms): 268 to 544 s each on 16 vCPUs (AMD EPYC, Intel Xeon).", "melt and quench of the insulator on the channel with PET-MAD, 10 runs (294 atoms): 718 to 2,287 s each on 16 vCPUs (AMD EPYC, Intel Xeon).", "r²SCAN relaxation of the stack in our DFT code, 10 runs (390 atoms): 190 to 456 s each on 16 vCPUs (AMD EPYC, Intel Xeon)."]}